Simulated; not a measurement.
{"formula": "CuBe2", "space_group": "Fd-3m", "property": "electron–phonon coupling and superconductivity", "method": {"name": "Harmonic phonons and their coupling to the electrons by linear response in r²SCAN, without spin–orbit coupling, and then the isotropic Eliashberg equations, with an assumed μ* of 0.13, the conventional value (arXiv:cond-mat/9604124), which we take at the phonons' root mean square energy", "program": "dft", "known_error": "In our tests on 39 superconductors it gave 0.3 to 5.5 times the measured transition temperature, and typically 1.3 times, on 20 its λ was typically 1.5 times the value inferred from experiment, and a few metals that hardly superconduct, or don't, got transitions of up to 12 K."}, "notes": ["The mesh of phonons stands for a supercell 13 Å wide. The electrons' smearing of 0.4 eV, with which the phonons were calculated, can hide a weak charge-density wave. For the sums over the Fermi surface, the phonons and their coupling were interpolated onto a much denser mesh.", "A transition temperature of zero means that none was found down to 0.1 K."], "caution": "Some of these results are doubtful; see the notes after them.", "structure": {"origin_choice": 2, "cell": {"a": 5.962}, "sites": [["Cu", "8a", 0.125, 0.125, 0.125], ["Be", "16d", 0.5, 0.5, 0.5]], "relaxed_in": "r²SCAN", "starting_structure": "a calculated one from the Materials Project"}, "values": {"electron_phonon_coupling_lambda": 0.17, "lambda_by_the_element_that_moves": {"Cu": 0.06, "Be": 0.11}, "three_lowest_branches_share_of_lambda_percent": 19, "most_strongly_coupled_share_of_the_zone_that_gives_half_of_lambda_percent": 41, "superconducting_temperature_K": 0.0, "superconducting_temperature_at_other_mu_star_K": {"0.10": 0, "0.16": 0}, "superconducting_temperature_anisotropic_K": 0.0, "sommerfeld_coefficient_with_phonon_enhancement_mJ_per_K2_per_mol_of_formula_units": 1.2, "states_of_both_spins_at_fermi_level_per_eV_per_atom": 0.14, "plasma_energy_eV": 5.9, "root_mean_square_fermi_speed_1e6_m_per_s": 0.92, "coupling_weighted_logarithmic_mean_phonon_energy_meV": 39, "coupling_weighted_root_mean_square_phonon_energy_meV": 51, "lambda_times_mean_square_phonon_energy_meV2": 450, "phonon_energy_below_which_half_of_lambda_lies_meV": 43, "highest_phonon_energy_meV": 110}, "ground_state": {"method": "r²SCAN", "program": "dft", "energy_above_hull_meV_per_atom": 0, "magnetic_order": "none"}, "notes_on_the_results": {"notes": ["With an eighth of the points on the mesh for the Fermi surface, λ comes out within 1%. The full mesh's density of states is within 3% of the converged one. The phonons' own mesh wasn't refined. The phonons were calculated directly at none of the wavevectors that would double the primitive cell, so an instability there could be missed."]}, "run_times": {"this_property": ["r²SCAN single point, 2 runs (6 atoms): 3 s (6×6×6 k-mesh) and 3 s (12×12×12 k-mesh) on 4 vCPUs (AMD EPYC 9R45).", "r²SCAN relaxation (6 atoms, 9×9×9 k-mesh, 2 steps): 3 s on 4 vCPUs (Intel Xeon 6975P-C).", "r²SCAN DFPT electron–phonon coupling with its ground state, Boltzmann resistivity and Eliashberg equations (6 atoms, 9×9×9 k-mesh, 3×3×3 q-mesh, 24×24×24 fine k- and q-mesh): 7.2 min on 16 vCPUs (AMD EPYC).", "Together these used 1.9 vCPU-hours."]}}